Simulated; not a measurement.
{"formula": "ScMgSn", "space_group": "Pnma", "property": "orbital make-up of the electronic states", "method": {"name": "r²SCAN, with Löwdin's projections of the states", "program": "our DFT code", "known_error": "In our tests on 61 crystals, our DFT code and VASP agreed within 0.05 eV on a centre and 1 point on a share nine times in ten, but another choice of orbitals often changes a share by 10 to 60% of itself, and typically moves a centre by 0.1 eV, or by 0.3 for an early metal's d and 0.7 for a metal's p."}, "notes": ["Our DFT code projects the states on free atoms' orbitals, made orthogonal by Löwdin's method, and our own script averages over energy, so counts and shares are approximate.", "A shell's centre is the mean energy of the middle 80% of its filled states, over all its element's atoms, and its marks are the means around their 10% and 90% points. Its count includes its share of the bonds, so a formally empty shell has one too.", "Energies are from the Fermi level, and states are counted down to −17 eV. A shell may have gaps between its marks, so its centre is a mean and needn't be a level. Weight in a distant band can pull a mark far out, and the centre too.", "Densities of states are of both spins, and are converged to about 5%, except beside narrow peaks and in dips. Those at the Fermi level are averaged over about 0.1 eV, so beside a steep edge they take in its tail.", "The rest of the states lies in shells that aren't named, such as most elements' outer s, or in no orbital, as between the atoms. Most metals' empty p shells aren't projected on, so their neighbours' counts and shares take in part of that weight.", "The d shell of Sc is wide enough to take in part of the neighbours' states, so its weight in the filled states and at the Fermi level can be too high.", "These states are calculated without spin–orbit coupling, which would split Sn 5p."], "caution": "The crystal's structure or ground state is in some doubt; see the notes after the results.", "structure": {"cell": {"a": 7.166, "b": 4.339, "c": 8.824}, "sites": [["Sc", "4c", 0.0383, 0.25, 0.1739], ["Mg", "4c", 0.1449, 0.25, 0.5593], ["Sn", "4c", 0.2483, 0.25, 0.87]], "relaxed_in": "r²SCAN", "starting_structure": "a calculated one from the Alexandria database"}, "values": {"filled_shells": {"Sc 3d": {"electrons_per_atom": 1.9, "centre_eV": -1.54, "lower_mark_eV": -4.8, "upper_mark_eV": -0.2}, "Sn 5s": {"electrons_per_atom": 1.5, "centre_eV": -8.06, "lower_mark_eV": -9.0, "upper_mark_eV": -5.1}, "Sn 5p": {"electrons_per_atom": 3.9, "centre_eV": -2.73, "lower_mark_eV": -4.6, "upper_mark_eV": -1.3}}, "states_at_the_fermi_level_per_eV_per_atom": 0.57, "mean_states_per_eV_per_atom_in_ranges_from_the_fermi_level": {"−1.5 to 0 eV": 0.42, "−0.3 to 0 eV": 0.58, "0 to 0.3 eV": 0.59, "0 to 1.5 eV": 0.72}, "shares_at_the_fermi_level_percent": {"Sc 3d": 73, "Sn 5p": 6, "Sn 5s": 1, "the rest": 20}, "states_at_the_fermi_level_per_eV_per_atom_of_its_element": {"Sc 3d": 1.25, "Sn 5s": 0.011, "Sn 5p": 0.11}}, "ground_state": {"method": "r²SCAN", "program": "our DFT code", "energy_above_hull_meV_per_atom": 47, "magnetic_order": "ferromagnetic"}, "notes_on_the_results": {"notes": ["Within 1.5 eV of the Fermi level the density of states, per eV and atom and averaged over about 0.1 eV, is highest (0.98) at +0.95 eV. Within 1.5 eV of the Fermi level it is lowest (0.23) at −0.75 eV.", "The remaining notes are on the crystal's structure and ground state.", "The crystal lies 47 meV per atom above another structure of this formula, one from our own calculations in space group I4/mmm.", "DFT often gives a metal weak moments that the real one lacks, so this one's may not be real."]}, "run_times": {"this_property": ["Our DFT code, r²SCAN single point with density of states (12 atoms, 160 k-points, 1,080-point k-mesh for the density of states, spin-polarised): 87 s on 16 vCPUs (Intel Xeon)."]}}